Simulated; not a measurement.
{"step": "Zn(C2H5)2* + RuCl4* → Zn(C2H5)2Cl* + RuCl3*", "face": "Ru(0001)", "about": "Part of a network of reactions for the thermal atomic layer deposition of Ru on itself. The slab was cut from the crystal at rev-vdW-DF2's lattice (a = 2.711, c = 4.276 Å), and is 6.4 Å thick, with its lowest 50% of atoms held. In rev-vdW-DF2's tests of this slab with Cl, CO and an adatom, a finer k-mesh than the energies' moved an energy of adsorption by up to 0.01 eV (0.5%), a wider cell (where the site was the same) by 0.01 eV (0.6%), and more held layers by 0.07 eV (3.3%), where the percentages are of those energies' mean size.", "method": "Plane-wave PAW DFT in our DFT code. rev-vdW-DF2 made the structures and vibrations, from starts that learned potentials proposed, and r²SCAN+rVV10, optB88-vdW and RPBE are single points on those structures. optB88-vdW is close kin to rev-vdW-DF2, so their agreement shows little, and RPBE has no dispersion, so it binds large fragments too weakly. A star marks what is adsorbed. Each fragment is alone in its cell on a clean face, where a film that grows is crowded and rough. Energies are electronic, with no zero-point energy unless they say so. The slab is Ru64, with its lowest 32 atoms held, in a cell of 1.02 nm² by 25 Å, with a dipole correction. Its k-mesh is 2×2 shifted for structures and 3×3 shifted for energies, which are extrapolated from a Gaussian smearing of 0.2 eV. Each energy had a search for lower electronic states. rev-vdW-DF2's also tested for a magnet, and the other methods have spin only where it found one. Reactants and products are each at their lowest found, and apart, from runs that aren't among those timed here. For a metal complex that any cycle doses, a whole silane, H2, O2, O3 and N2O, that is only among the forms in which it lands from the gas.", "search": "The learned potential PET-MAD began 36 scans and 80 guesses with the bonds half made, and refined the lowest.", "known_errors": ["Against 9 binding energies of H, O and small molecules on Ru, Rh and Ir, derived from measurements, the mean absolute error was 0.33 eV (29% of the mean size) in rev-vdW-DF2, 0.49 (43%) in r²SCAN+rVV10, 0.33 (29%) in optB88-vdW and 0.29 (25%) in RPBE. In rev-vdW-DF2, all of them were too strong. RPBE's error is mostly that of NH₃ and two alkanes, which it binds too weakly or not at all. In rev-vdW-DF2, 7 differences between them of over 0.2 eV (0.61 on average) were 25% off, and 100% had the right sign. So rev-vdW-DF2 missed our pass mark (0.2 eV and 25%, with differences under 50% off and 85% right in sign). Trends between faces are barely tested. No measured case had a halogen, a precursor or a large ligand, or was on Mo or a compound.", "In all 26 whole reactions that were checked against tabulated enthalpies (of metal halides, carbonyls and RuO₄), all four methods put the way from the gaseous precursor to the film too far uphill, by a mean 1.6 to 1.9 eV a molecule (47% to 57% of the mean size). Their spread doesn't show this error, and how it's shared among the steps is unknown.", "A random 162 steps were searched again on PET-MAD alone, about three times as hard and from another seed. In rev-vdW-DF2 its top was over 0.1 eV lower (about 14% of a typical barrier) in 24, and that much higher in 11. Only 10 of the lower ones were converged saddles that lead to the products, and those were at most 0.5 eV lower.", "As a test of the program alone, VASP made r²SCAN+rVV10 single points on the same structures for 1099 steps of smaller fragments without spin. Its barriers differed from our DFT code's by a mean 0.004 eV (0.6% of their mean size), and by at most 0.03."], "outcome": "Its barrier is unknown, which doesn't show that the step is slow. The search with the potential found no path from these reactants to these products.", "notes": ["Zn(C2H5)2* has no energy, as it relaxed to Zn(C2H5)* + C2H5*."], "run_times": ["a search for a fragment's poses with the learned potential PET-MAD (115 atoms): 1,882 s on 16 vCPUs (AMD EPYC).", "a search for a step's saddles with the learned potential PET-MAD (120 atoms): 3,890 s on 16 vCPUs (Intel Xeon)."]}